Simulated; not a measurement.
{"formula": "Bi2NiPtO6", "space_group": "R3", "property": "surface energy and band edges", "of": {"face": "(1 0 -1 1)", "terminations": ["half a plane of Ni, with O at 0.82 Å beneath it as cut", "half a plane of Ni, with O at 0.76 Å beneath it as cut"]}, "method": {"name": "r²SCAN+U (U = 2.4 eV on Ni) on a slab", "program": "dft"}, "notes": ["The cut leaves half of one plane on each side, and a face that ends in a whole plane can have very different values.", "The cut breaks 11.0 Bi–O (2.33 to 2.44 Å) and 11.0 Ni–O (2.04 to 2.11 Å) bonds per nm², for the two new faces together.", "The slab's two sides differ, so its energy and stress are their means, and any pair of numbers is in the order of the terminations.", "With a U, the d or f electrons at a face may have several states, and no other was sought.", "The slab is bare and stoichiometric. A learned potential (PET-OMat) chose its cut.", "The values leave out spin–orbit coupling.", "The remaining notes are on the crystal's structure and ground state.", "In our tests on oxides of divalent Mn or Ni, the gap in r²SCAN with a U was mostly too narrow, by up to 1.8 eV.", "r²SCAN+U can choose the wrong magnetic order, or give one to a crystal that really has none."], "caution": "Some of these results are doubtful; see the notes after them.", "values": {"mean_surface_energy_J_per_m2": null, "ionisation_energy_eV": null, "electron_affinity_eV": null}, "structure": {"cell": {"a": 5.645, "c": 13.647}, "sites": [["Bi", "3a", 0, 0, 0], ["Bi", "3a", 0, 0, 0.4953], ["Ni", "3a", 0, 0, 0.2259], ["Pt", "3a", 0, 0, 0.7185], ["O", "9b", 0.097, 0.3536, 0.791], ["O", "9b", 0.0997, 0.7386, 0.2922]], "relaxed_in": "r²SCAN+U (U = 2.4 eV on Ni)", "starting_structure": "a calculated one from the Alexandria database", "slab": {"atoms": 120, "thickness_A": 27.6, "surface_cell": {"a": 5.6, "b": 9.75, "gamma": 90.6}}}, "ground_state": {"method": "r²SCAN+U", "program": "dft", "energy_above_hull_meV_per_atom": 49, "magnetic_order": "antiferromagnetic"}, "notes_on_the_results": {"notes": ["As cut, the slab has an electric field inside, from a polar cut or from charge that passes between its sides, and it wasn't relaxed. Another termination of this face needn't have one. Such a field tilts a slab's levels, and makes its energy depend on its thickness. So its figures are unreliable, and none is given as a value."], "on_the_method": {"known_error": "None applies, since it gives no value."}}, "run_times": {"this_property": ["The learned potential PET-OMat, first guess at the structure, which DFT may not use (20 atoms): 11 s on 4 vCPUs (AMD EPYC).", "The learned potential PET-OMat, screening and relaxations of candidate slabs, 8 runs: from 9 s (at most 96 atoms) to 5.8 min (at most 196 atoms, 4 faces) on 16 vCPUs (AMD EPYC), summing to 19 min.", "r²SCAN+U single point, 29 runs (spin-polarised): from 13 s (20 atoms, 56 k-points) to 30 min (60 atoms, 100 k-points, cell with vacuum) on 16 vCPUs, summing to 3.6 h.", "r²SCAN+U single point, 7 runs (spin-polarised, cell with vacuum): from 18 min to 29 min (both of those: 100 atoms, 60 k-points) on 32 vCPUs (Intel Xeon), summing to 2.6 h.", "r²SCAN+U relaxation in a fixed cell, 5 runs (spin-polarised, cell with vacuum): from 1.8 min (100 atoms, 4 k-points, 6 steps) to 25 min (100 atoms, 28 k-points, 11 steps) on 16 vCPUs, summing to 56 min.", "r²SCAN+U relaxation in a fixed cell (160 atoms, 16 k-points, spin-polarised, cell with vacuum, 6 steps): 20 min on 32 vCPUs (Intel Xeon).", "r²SCAN+U single point with band energies (160 atoms, 30 k-points, bands at 14 k-points, spin-polarised, cell with vacuum): 29 min on 32 vCPUs (Intel Xeon).", "r²SCAN+U single point with band energies (20 atoms, 32 k-points, bands at 1 k-point, spin-polarised): 15 s on 16 vCPUs (Intel Xeon).", "HSE06 single point, 2 runs (spin-polarised): 53 s (20 atoms, 32 k-points) and 24 min (60 atoms, 12 k-points, cell with vacuum) on 16 vCPUs.", "HSE06 single point, out of memory (100 atoms, 6 k-points, spin-polarised, cell with vacuum): 69 s on 16 vCPUs (Intel Xeon).", "Together these used 195 vCPU-hours.", "These runs were for 8 cuts of its faces together."]}}